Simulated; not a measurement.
{"material": "amorphous SiO₂/largely crystalline HfO₂ with an oxide layer of 75% B and 25% Zr", "family": "dipole layers between amorphous silica and largely crystalline hafnia", "design": {"dopant": "B", "codopant": "Zr", "share": 25}, "added_cations_1e14_per_cm2": {"B": 5.44, "Zr": 1.81}, "method": "Learned potentials made this structure. NEP89 quenched the two films, and PET-MAD relaxed them, and then, with every mass set to 25 u, melted the middle of the stack at 5000 K, held it at 3200 K for 4.5 ps, cooled it to 1400 K in 9 ps and then to 100 K, and relaxed it. r²SCAN at 500 eV (PAW, Γ point, dipole correction) then relaxed it for up to 12 steps, towards 0.12 eV/Å. Atoms tagged 0 stayed where the potentials put them, and those tagged 2 moved as one body. The undoped stacks' and crystalline oxides' values were calculated beforehand in the DFT code, with the same PAW files. A threshold shift is the vacuum step of a blank, which is the same stack with a layer of HfO₂, less this stack's.", "check_against_measurements": "This method missed its check: for six elements, differences between mean shifts were 0.32 V off, where 0.25 was allowed and predicting no change gives 0.44. That supports a large change's direction, and not its size. The other quantities are unchecked. No measured shift was compared for B. No measured shift was compared for Zr.", "limits": "There is no silicon channel, gate metal or fixed charge, and the layer was put at the interface by hand. The potentials have no explicit long-range electrostatics. PET-MAD's energies favour large dipoles more than r²SCAN's do, so it probably exaggerates differences between layers. The slab's free faces can set its gap. The melt's height is fixed by an assumed volume for each oxide, which the added thickness mostly repeats.", "note": "This is one small glass. Its step scatters from glass to glass by 0.6 to 1.2 V, depending on the layer, so only the mean of many is a prediction. A state's shares are as the DFT code divides it among the atoms, and another division would give other shares.", "zero_of_the_shifts": "The blank only adds HfO₂ to HfO₂, which should shift nothing, yet its vacuum step lies 0.26 ± 0.05 V from that of the stack with no layer, for an unknown cause. So the zero of these shifts is unsure by about that much, and those from the blank were mostly more negative than the measured ones. This layer's mean shift is negative from the blank and positive from the stack with no layer, so the calculation doesn't show which way it moves a threshold.", "threshold_shift_of_all_cells_V": {"mean": -0.006, "standard_error": 0.083, "cells": 126, "mean_from_the_stack_with_no_layer": 0.252}, "r2SCAN": {"vacuum_step_hafnia_less_silica_eV": -1.754, "slab_gap_eV": 3.744, "highest_filled_state_shares": {"O": 0.95, "Si": 0.02, "Hf": 0.02, "B": 0.01, "Zr": 0.0}, "lowest_empty_state_shares": {"O": 0.44, "Si": 0.0, "Hf": 0.56, "B": 0.0, "Zr": 0.0}, "threshold_shift_V": 0.136, "largest_force_left_eV_per_angstrom": 0.112, "dopants": {"B": {"effective_coordination_number": 3.13, "oxygen_bond_angstrom": 1.383, "share_of_its_oxygens_on_Si": 0.29, "share_of_its_oxygens_on_Hf": 0.59}, "Zr": {"effective_coordination_number": 4.84, "oxygen_bond_angstrom": 2.047, "share_of_its_oxygens_on_Si": 0.64, "share_of_its_oxygens_on_Hf": 0.73}}, "Si_O_Si_bridges": 40, "oxygens_on_one_Si": 16, "O_O_bonds": 0}, "structure_from_the_learned_potentials": {"cell_angstrom": [10.5, 10.5, 29.0], "elements": "O O O O O O Si Si O Si Si O Si Si O O O Si O O O O O Si O Si O O O O O O Si O O Si Si Si O Si O O O O Si O O O Si O O Si Si Si O Si O O O Si O Si O O O Si O O O Si O O O Hf O Hf O O Hf O O O O O Hf Hf O O O O O O Hf O Hf O O O O Hf O O O O O O Hf Hf Hf Hf O O Hf O O O Hf Hf O O O Hf O O O Hf Hf Hf O Hf O O O Hf Hf O O Hf O O O O O Hf B O O O O O B Zr O O O O O O Zr B B B B O O", "tags": "010010110101110000001111100001100101110110010101000011100010001111111111211221122212122212112112111122211112121122222122212122222121121112112111111111111111111111111", "positions_angstrom": [[6.141, 8.973, 7.468], [10.228, 3.752, 12.742], [9.391, 1.949, 9.228], [10.166, 5.298, 6.422], [1.053, 7.823, 10.083], [6.963, 2.756, 8.58], [8.336, 3.192, 9.351], [0.939, 10.301, 13.294], [1.742, 6.793, 5.65], [4.993, 8.919, 10.506], [8.683, 5.002, 7.028], [8.693, 0.691, 11.222], [8.067, 5.411, 15.207], [1.644, 2.638, 16.657], [5.403, 3.307, 6.623], [3.148, 7.397, 7.827], [1.824, 9.548, 8.151], [3.17, 6.574, 6.422], [3.683, 3.306, 8.6], [4.172, 9.455, 9.217], [4.328, 9.827, 11.707], [4.997, 7.954, 16.631], [7.307, 5.564, 13.767], [2.91, 3.646, 10.011], [4.983, 7.317, 10.24], [0.199, 6.823, 6.172], [8.494, 9.266, 6.744], [4.538, 7.1, 5.694], [6.724, 8.22, 5.173], [3.204, 2.284, 10.828], [2.266, 3.662, 12.783], [7.877, 6.436, 6.807], [0.592, 8.653, 8.738], [1.325, 4.008, 10.402], [10.077, 9.801, 9.221], [9.031, 0.436, 9.668], [1.408, 7.565, 11.656], [5.098, 0.503, 12.563], [7.638, 0.006, 8.982], [6.434, 6.134, 12.526], [5.966, 10.343, 13.732], [3.407, 5.007, 6.674], [8.854, 4.558, 8.601], [0.884, 6.064, 12.094], [5.357, 8.448, 6.111], [2.912, 7.121, 14.188], [4.016, 9.436, 6.453], [3.252, 2.405, 16.637], [8.147, 7.855, 5.962], [7.968, 3.675, 6.342], [6.979, 1.038, 6.635], [7.304, 10.127, 7.456], [2.713, 2.13, 12.369], [5.033, 5.725, 10.094], [6.088, 1.411, 11.608], [4.506, 4.257, 7.589], [0.11, 7.644, 7.574], [5.345, 5.358, 8.503], [7.388, 7.172, 11.769], [3.329, 9.028, 7.901], [9.567, 7.525, 5.194], [6.842, 2.643, 6.97], [7.963, 3.207, 10.936], [7.732, 8.863, 15.512], [3.026, 7.463, 11.924], [7.638, 1.834, 11.761], [3.606, 5.048, 10.449], [10.023, 0.345, 13.954], [6.007, 5.148, 11.287], [1.012, 4.428, 11.99], [0.837, 8.874, 12.488], [1.459, 1.079, 12.422], [10.332, 3.522, 23.826], [10.352, 7.147, 17.054], [3.32, 5.289, 20.146], [10.33, 10.212, 22.3], [5.08, 9.094, 22.013], [7.029, 4.629, 20.144], [4.63, 6.803, 19.849], [5.079, 6.372, 21.814], [5.081, 3.843, 22.004], [6.828, 3.523, 23.823], [3.54, 0.165, 20.171], [8.58, 9.098, 22.007], [5.542, 1.007, 19.618], [6.83, 4.961, 22.294], [10.332, 6.328, 23.765], [10.328, 1.079, 23.777], [7.093, 5.868, 16.403], [1.579, 9.093, 22.008], [10.242, 4.536, 20.171], [2.399, 2.772, 19.479], [1.579, 7.62, 23.397], [1.736, 7.736, 16.102], [1.639, 1.104, 19.566], [8.581, 3.848, 22.011], [8.86, 7.081, 18.477], [10.348, 9.276, 17.053], [1.046, 6.404, 18.358], [6.386, 9.411, 16.813], [5.088, 1.122, 21.816], [8.58, 6.375, 21.811], [3.327, 8.768, 23.827], [6.88, 10.121, 20.299], [2.572, 10.057, 18.208], [5.087, 2.372, 18.228], [7.257, 5.795, 18.388], [1.58, 2.374, 23.402], [8.298, 8.631, 19.829], [5.079, 7.622, 23.4], [8.949, 1.464, 16.294], [4.978, 10.037, 18.411], [10.332, 4.959, 22.294], [3.33, 6.326, 23.769], [1.584, 6.37, 21.811], [10.328, 8.77, 23.824], [3.33, 10.207, 22.299], [7.913, 10.271, 14.176], [6.829, 6.329, 23.768], [6.83, 8.771, 23.826], [8.581, 1.127, 21.816], [9.4, 0.541, 18.033], [1.582, 3.84, 22.007], [8.184, 9.144, 12.646], [3.331, 3.52, 23.824], [3.331, 4.958, 22.294], [8.579, 7.625, 23.396], [5.082, 2.375, 23.398], [3.332, 1.078, 23.769], [8.658, 3.267, 19.834], [1.576, 1.12, 21.819], [6.611, 7.379, 19.666], [8.28, 4.038, 18.019], [6.83, 10.213, 22.301], [7.207, 2.566, 16.785], [9.998, 9.835, 19.894], [7.93, 9.593, 18.11], [8.58, 2.374, 23.403], [3.594, 8.337, 19.483], [10.166, 1.881, 19.426], [6.834, 1.08, 23.776], [6.568, 9.194, 10.873], [6.462, 0.756, 16.22], [1.538, 4.713, 19.256], [3.701, 7.103, 13.063], [9.51, 6.121, 15.553], [0.992, 2.614, 15.197], [7.592, 1.7, 18.785], [1.006, 1.219, 17.381], [7.968, 1.861, 13.36], [4.599, 6.703, 16.924], [1.646, 9.798, 16.438], [1.207, 3.946, 17.442], [3.96, 1.504, 13.175], [8.326, 3.766, 15.313], [1.967, 10.14, 14.553], [5.439, 3.322, 16.152], [5.116, 5.99, 18.029], [9.738, 2.582, 14.283], [2.758, 6.985, 15.509], [7.385, 8.53, 11.757], [4.545, 2.737, 16.979], [3.68, 9.657, 19.027], [5.031, 6.79, 13.109], [3.514, 6.151, 16.296]]}, "structure_after_r2SCAN": {"cell_angstrom": [10.5, 10.5, 29.0], "elements": "O O O O O O Si Si O Si Si O Si Si O O O Si O O O O O Si O Si O O O O O O Si O O Si Si Si O Si O O O O Si O O O Si O O Si Si Si O Si O O O Si O Si O O O Si O O O Si O O O Hf O Hf O O Hf O O O O O Hf Hf O O O O O O Hf O Hf O O O O Hf O O O O O O Hf Hf Hf Hf O O Hf O O O Hf Hf O O O Hf O O O Hf Hf Hf O Hf O O O Hf Hf O O Hf O O O O O Hf B O O O O O B Zr O O O O O O Zr B B B B O O", "tags": "010010110101110000001111100001100101110110010101000011100010001111111111211221122212122212112112111122211112121122222122212122222121121112112111111111111111111111111", "positions_angstrom": [[6.141, 8.973, 7.468], [10.218, 3.66, 12.726], [9.391, 1.949, 9.228], [10.166, 5.298, 6.422], [1.049, 7.787, 10.058], [6.963, 2.756, 8.58], [8.334, 3.191, 9.352], [0.975, 10.208, 13.234], [1.742, 6.793, 5.65], [4.994, 8.88, 10.486], [8.683, 5.002, 7.028], [8.686, 0.667, 11.216], [8.052, 5.271, 15.14], [1.639, 2.434, 16.587], [5.403, 3.307, 6.623], [3.148, 7.397, 7.827], [1.824, 9.548, 8.151], [3.17, 6.574, 6.422], [3.683, 3.306, 8.6], [4.172, 9.455, 9.217], [4.339, 9.774, 11.696], [4.993, 7.729, 16.509], [7.281, 5.439, 13.713], [2.906, 3.604, 10.006], [4.946, 7.283, 10.236], [0.199, 6.823, 6.172], [8.494, 9.266, 6.744], [4.538, 7.1, 5.694], [6.724, 8.22, 5.173], [3.264, 2.259, 10.829], [2.255, 3.578, 12.773], [7.877, 6.436, 6.807], [0.592, 8.653, 8.738], [1.31, 3.895, 10.393], [10.077, 9.801, 9.221], [9.033, 0.433, 9.661], [1.396, 7.477, 11.62], [5.112, 0.447, 12.542], [7.638, 0.006, 8.982], [6.4, 6.036, 12.492], [6.019, 10.245, 13.659], [3.407, 5.007, 6.674], [8.854, 4.558, 8.601], [0.867, 5.973, 12.039], [5.357, 8.448, 6.111], [2.884, 6.901, 14.141], [4.016, 9.436, 6.453], [3.242, 2.214, 16.589], [8.147, 7.855, 5.962], [7.968, 3.675, 6.342], [6.979, 1.038, 6.635], [7.304, 10.127, 7.456], [2.74, 2.06, 12.354], [4.986, 5.694, 10.083], [6.08, 1.378, 11.592], [4.506, 4.257, 7.589], [0.11, 7.644, 7.574], [5.345, 5.358, 8.503], [7.352, 7.062, 11.716], [3.329, 9.028, 7.901], [9.567, 7.525, 5.194], [6.842, 2.643, 6.97], [7.952, 3.187, 10.939], [7.75, 8.727, 15.402], [3.01, 7.389, 11.905], [7.628, 1.803, 11.748], [3.544, 5.04, 10.424], [10.055, 0.24, 13.885], [5.938, 5.062, 11.262], [1.001, 4.334, 11.972], [0.827, 8.775, 12.463], [1.51, 0.974, 12.356], [10.283, 3.279, 23.737], [10.318, 6.99, 16.975], [3.277, 5.068, 20.06], [10.281, 9.969, 22.212], [5.032, 8.851, 21.925], [6.979, 4.394, 20.072], [4.602, 6.567, 19.761], [5.031, 6.129, 21.726], [5.032, 3.599, 21.916], [6.779, 3.28, 23.735], [3.505, -0.076, 20.085], [8.531, 8.854, 21.919], [5.496, 0.775, 19.528], [6.781, 4.718, 22.206], [10.284, 6.085, 23.677], [10.279, 0.836, 23.689], [7.096, 5.726, 16.351], [1.53, 8.849, 21.92], [10.2, 4.299, 20.089], [2.331, 2.54, 19.408], [1.53, 7.377, 23.309], [1.704, 7.553, 16.034], [1.59, 0.868, 19.484], [8.532, 3.604, 21.923], [8.839, 6.878, 18.404], [10.32, 9.099, 16.964], [0.984, 6.177, 18.264], [6.367, 9.21, 16.681], [5.039, 0.878, 21.728], [8.531, 6.131, 21.723], [3.278, 8.525, 23.739], [6.824, 9.898, 20.209], [2.524, 9.815, 18.133], [5.075, 2.185, 18.163], [7.245, 5.59, 18.326], [1.531, 2.13, 23.314], [8.255, 8.418, 19.734], [5.031, 7.378, 23.312], [8.916, 1.287, 16.197], [4.936, 9.825, 18.306], [10.283, 4.716, 22.206], [3.282, 6.082, 23.681], [1.536, 6.126, 21.723], [10.28, 8.526, 23.736], [3.281, 9.963, 22.211], [7.966, 10.134, 14.069], [6.78, 6.086, 23.68], [6.782, 8.527, 23.738], [8.532, 0.884, 21.728], [9.348, 0.328, 17.928], [1.533, 3.597, 21.919], [8.253, 9.012, 12.541], [3.282, 3.276, 23.736], [3.282, 4.715, 22.206], [8.53, 7.381, 23.308], [5.033, 2.132, 23.31], [3.284, 0.834, 23.68], [8.621, 3.031, 19.759], [1.527, 0.877, 21.731], [6.588, 7.146, 19.623], [8.242, 3.827, 17.957], [6.782, 9.969, 22.213], [7.158, 2.378, 16.718], [9.951, 9.608, 19.807], [7.878, 9.371, 18.014], [8.532, 2.131, 23.314], [3.584, 8.107, 19.391], [10.119, 1.648, 19.332], [6.786, 0.837, 23.688], [6.58, 9.116, 10.83], [6.412, 0.578, 16.174], [1.497, 4.503, 19.178], [3.681, 6.981, 13.027], [9.497, 5.985, 15.455], [1.009, 2.432, 15.116], [7.561, 1.475, 18.696], [0.984, 1.016, 17.287], [7.961, 1.764, 13.347], [4.578, 6.492, 16.845], [1.63, 9.62, 16.352], [1.167, 3.727, 17.38], [3.977, 1.437, 13.184], [8.307, 3.633, 15.27], [2.003, 10.011, 14.488], [5.413, 3.18, 16.101], [5.111, 5.785, 17.947], [9.732, 2.47, 14.252], [2.721, 6.781, 15.461], [7.394, 8.418, 11.689], [4.529, 2.567, 16.923], [3.649, 9.432, 18.937], [5.021, 6.72, 13.084], [3.462, 5.953, 16.266]]}, "run_times": ["melt and quench of 2 cells with the learned potential PET-MAD, 64 runs (165 atoms): 2,003 to 8,393 s each on 4 vCPUs (AMD EPYC, Intel Xeon).", "r²SCAN relaxation, 128 runs (165 atoms): 113 to 844 s each on 16 vCPUs (AMD EPYC, Intel Xeon).", "HSE06 single point, 4 runs (165 atoms): 447 to 680 s each on 16 vCPUs (AMD EPYC, Intel Xeon)."]}